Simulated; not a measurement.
{"formula": "MgZnSn2As4", "space_group": "I-4", "property": "lattice thermal conductivity", "of": {"temperature_K": 600}, "method": {"name": "the phonons' Boltzmann equation with three-phonon, four-phonon and isotope scattering, and wave-like tunnelling between branches, on forces from r²SCAN+rVV10", "program": "The DFT code, phono3py 4.13 and FourPhonon 1.3, with our own scripts for the force constants", "known_error": "In our test of r²SCAN near 300 K on 44 crystals that are bonded in three dimensions, it lay typically 13% above single crystals' measured values and 50% above polycrystals', and one in ten was off by a factor of 2."}, "notes": ["Mg and Zn are ordered here on sites with like surroundings, over which a real sample may mix them at random. The conductivity is the ordered model's. Scattering by disorder is left out, so the disordered alloy's may be several times lower, above all where it mixes unlike masses.", "The conductivity is a mean over directions, for the perfect lattice as it is at 0 K, whether or not that survives to this temperature.", "The force constants were fitted to the forces in 178 randomly displaced supercells, with Born charges found by perturbation theory with r²SCAN.", "The strongest bonds set the cubic forces' share, which says little of a loosely held atom.", "The carriers' medians are weighted by the heat that each mode carries, and that of the free path needn't be the product of the other two. These medians follow whichever modes still carry the heat, so more scattering can raise them.", "Branches are counted from the lowest at each wavevector.", "The phonons' mesh has 1,210 wavevectors, and a listed mode's share of the heat is that of all its equivalent wavevectors together. The modes nearest Γ also stand for the longer waves that the mesh misses, so their shares, and those of the lowest frequencies, depend on the mesh. The four-phonon rates are sampled at random, so the lifetime and share of a mode that is scattered mostly that way can be far off.", "Tunnelling between branches is in the conductivity, and is left out of the shares of the heat and of the medians.", "The grains' walls are taken to scatter every phonon. The values by axis within one grain have the bulk crystal's tunnelling.", "An element's sites are numbered in the order in which the structure lists them.", "Wavevectors q are in the reciprocal axes of the conventional cell.", "The values leave out spin–orbit coupling."], "caution": "The crystal's structure or ground state is in some doubt; see the notes after the results.", "values": {"conductivity_W_per_m_K": 5.5, "conductivity_by_axis_W_per_m_K": {"a": 5.4, "b": 5.4, "c": 5.6}, "isotopically_pure_conductivity_W_per_m_K": 5.5, "conductivity_in_100_nm_grains_W_per_m_K": 2.9, "conductivity_by_axis_within_one_100_nm_grain_W_per_m_K": {"a": 2.9, "b": 2.9, "c": 2.9}, "frequency_below_which_heat_is_carried_in_100_nm_grains_cm-1": {"50%": 48, "90%": 113}, "percent_of_heat_by_the_lowest_three_branches_in_100_nm_grains": 68, "lattice_thermal_diffusivity_mm2_per_s": 3.5, "isochoric_heat_capacity_MJ_per_m3_K": 1.56, "heat_carriers": {"median_free_path_nm": 92, "median_speed_km_per_s": 2.1, "median_lifetime_ps": 39, "percent_of_heat_capacity_that_carries_half_the_heat": 0.78}, "frequency_below_which_heat_is_carried_cm-1": {"50%": 36, "90%": 86}, "percent_of_heat_by_frequency_cm-1": {"0 to 20": 16, "20 to 40": 40, "40 to 60": 26, "60 to 80": 6, "80 to 100": 4, "100 to 120": 3, "over 120": 5}, "percent_of_heat_by_branch": {"1": 30, "2": 30, "3": 22, "4": 2, "5": 2, "6": 2, "7 to 24": 12}, "modes_that_carry_the_most_heat": [{"branch": 3, "at": "q = (1/11, 0, 1/5)", "equivalent_wavevectors": 8, "frequency_cm-1": 34, "speed_km_per_s": 4.2, "lifetime_ps": 58, "percent_of_heat": 4.1}, {"branch": 3, "at": "q = (1/11, 0, 0)", "equivalent_wavevectors": 4, "frequency_cm-1": 21, "speed_km_per_s": 4.0, "lifetime_ps": 110, "percent_of_heat": 3.7}, {"branch": 2, "at": "q = (1/11, 0, 0)", "equivalent_wavevectors": 4, "frequency_cm-1": 14, "speed_km_per_s": 2.7, "lifetime_ps": 240, "percent_of_heat": 3.7}, {"branch": 1, "at": "q = (1/11, 0, 0)", "equivalent_wavevectors": 4, "frequency_cm-1": 13, "speed_km_per_s": 2.6, "lifetime_ps": 180, "percent_of_heat": 2.6}, {"branch": 2, "at": "q = (1/11, 0, 1/5)", "equivalent_wavevectors": 8, "frequency_cm-1": 21, "speed_km_per_s": 2.7, "lifetime_ps": 84, "percent_of_heat": 2.4}, {"branch": 3, "at": "q = (1/11, 1/11, 1/5)", "equivalent_wavevectors": 8, "frequency_cm-1": 43, "speed_km_per_s": 4.3, "lifetime_ps": 36, "percent_of_heat": 2.4}, {"branch": 1, "at": "q = (1/11, 0, 1/5)", "equivalent_wavevectors": 8, "frequency_cm-1": 14, "speed_km_per_s": 1.9, "lifetime_ps": 160, "percent_of_heat": 2.2}, {"branch": 3, "at": "q = (0, 0, 1/5)", "equivalent_wavevectors": 2, "frequency_cm-1": 23, "speed_km_per_s": 4.1, "lifetime_ps": 94, "percent_of_heat": 2.0}], "heat_capacity_weighted_anharmonic_linewidth_percent_of_frequency": 2.1, "cubic_forces_at_classical_thermal_displacements_percent_of_harmonic": 26, "four_phonon_percent_of_heat_carrying_phonons_scattering": 20, "tunnelling_percent_of_conductivity": 2}, "structure": {"cell": {"a": 5.942, "c": 11.848}, "sites": [["Mg", "2a", 0, 0, 0], ["Zn", "2c", 0, 0.5, 0.25], ["Sn", "2b", 0, 0, 0.5], ["Sn", "2d", 0, 0.5, 0.75], ["As", "8g", 0.2376, 0.2593, 0.1288]], "relaxed_in": "r²SCAN+rVV10", "starting_structure": "a calculated one from the Open Quantum Materials Database"}, "ground_state": {"method": "r²SCAN+rVV10", "program": "dft", "energy_above_hull_meV_per_atom": 8, "magnetic_order": "none"}, "notes_on_the_results": {"notes": ["The conductivity would be 28% higher without four-phonon scattering, and 1% lower in the relaxation-time approximation.", "Our own correction for the longest sound waves, which phono3py's mesh samples poorly, gives 13% of the conductivity.", "Tunnelling isn't calculated again for the mean values without four-phonon scattering, with one isotope of each element and in grains, but is held at 0.13 W/(m K).", "By the fitted force constants, the lowest optical mode at Γ is 62 cm⁻¹, moving the atoms mostly perpendicular to c, with 43% of its kinetic energy on As, 35% on Sn (22% on Sn1 and 13% on Sn2) and 16% on Zn; and the lowest mode of the waves that double the cell, at q = (1/2, 1/2, 0), is 45 cm⁻¹, with 45% of its kinetic energy on Sn (29% on Sn1 and 16% on Sn2), 41% on As and 13% on Zn.", "A separate calculation of its harmonic spectrum, by frozen waves, found no imaginary mode at its own wavevectors.", "The remaining notes are on the crystal's structure and ground state.", "At its size, the gap in r²SCAN+rVV10 is typically 20 to 40% too narrow, by our tests, and can be under half the real one."]}, "run_times": {"this_property": ["Drawing of randomly displaced supercells: 1 s on 4 vCPUs (AMD EPYC).", "r²SCAN+rVV10 single point, 144 runs: from 8 s (32 atoms, 2×2×2 k-mesh) to 25 s (40 atoms, 12 k-points) on 16 vCPUs (AMD EPYC), summing to 31 min.", "r²SCAN+rVV10 single point, 38 runs (24 atoms): from 21 s (9 k-points) to 32 s (12 k-points) on 4 vCPUs (AMD EPYC), summing to 17 min.", "r²SCAN DFPT permittivity and Born charges with their ground state (8 atoms, 200 k-points, further k-points of its own for the field's response): 70 s on 16 vCPUs (AMD EPYC).", "phono3py and FourPhonon, phonon Boltzmann transport with three-phonon scattering and randomly sampled four-phonon processes, after a fit of force constants to given forces (8 atoms, 1,210 three-phonon q-points): 4.5 min on 16 vCPUs (Intel Xeon).", "Together these used 11 vCPU-hours."]}}